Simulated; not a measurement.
{"formula": "Cu2FeBr4", "space_group": "I-42m", "property": "magnetic ground state among collinear orders", "method": {"name": "r²SCAN+U+rVV10 (U = 2.5 eV on Fe)", "program": "dft", "known_error": "On oxides and halides with a U in our tests, it told rightly whether a magnet has a net moment or is an antiferromagnet in 158 of 184, missed measured ordered moments by 0.3 μB on average, and gave an order to 10 of 11 that really have none. Its competing phases and elements may have used any of our builds. Put on one zero, their energies agreed within 0.13 meV per atom in nine of ten, but about one magnetic run in fifty ended in another state."}, "notes": ["The moments are spins alone, and a site's is that within a sphere whose radius is about 0.4 of its atom's shortest bond.", "r²SCAN binds monovalent Cu in halides too weakly against divalent Cu and the metal, by 0.3 to 0.5 eV for each Cu atom in our tests against measurement. So it makes the real CuCl, CuBr and CuI unstable, and halides with less Cu too stable.", "In our tests on five chlorides and bromides, the gap in r²SCAN with a U was up to 1.5 eV too narrow."], "caution": "Some of these results are doubtful; see the notes after them.", "structure": {"cell": {"a": 5.642, "c": 10.969}, "sites": [["Cu", "4c", 0, 0.5, 0], ["Fe", "2a", 0, 0, 0], ["Br", "8i", 0.2529, 0.2529, 0.132]], "relaxed_in": "r²SCAN+U+rVV10 (U = 2.5 eV on Fe)", "starting_structure": "a calculated one from the Alexandria database"}, "values": {"magnetic_order": "ferromagnetic", "kind_of_order_is_decided_in_this_method": false, "net_moment_μB_per_formula_unit": 4.0, "magnetisation_T": 0.27, "site_moments_μB": {"Cu": 0.05, "Fe": 3.49, "Br": 0.04}, "list_of_orders": [{"order": "parallel spins", "energy_meV_per_magnetic_atom": 0}, {"order": "spins opposed in half of the Fe–Fe pairs at 5.64 Å and half at 6.78 Å", "energy_meV_per_magnetic_atom": 0.0}, {"order": "spins opposed in none of the Fe–Fe pairs at 5.64 Å and all at 6.78 Å", "energy_meV_per_magnetic_atom": 0.2}, {"order": "spins opposed in 3/4 of the Fe–Fe pairs at 5.64 Å and half at 6.78 Å", "energy_meV_per_magnetic_atom": 0.7}, {"order": "spins opposed in all of the Fe–Fe pairs at 5.64 Å and half at 6.78 Å", "energy_meV_per_magnetic_atom": 1.4}]}, "ground_state": {"method": "r²SCAN+U+rVV10", "program": "dft", "energy_above_hull_meV_per_atom": 90}, "notes_on_the_results": {"notes": ["By their coarse meshes of k-points, the list's energies can be several meV off.", "The magnetic order is undecided, since the lowest states are too close to rank with confidence. One of them has opposed spins and no net moment, and the values are for another.", "This is the lowest state found from nine collinear starts. The list's distances and energies, per Fe, are from rougher runs with fewer k-points, on the structure relaxed from parallel spins. With the full k-points, and relaxed only where that promised a gain, the best other state lies within 0.1 meV per Fe of it. The gap depends on the order: in r²SCAN+U+rVV10 and on the same k-points, another state, with opposed spins and no net moment, has a gap that is 0.11 eV wider. The list leaves out the state without moments, which lies at +4340.", "The electrons with a U may settle in several states, and this is the lowest that a search found in this cell. A run that starts from free atoms' orbitals, with high parallel spins, ends instead in another insulating state. That lies 4 meV per atom above the lowest state that a search of the orbitals finds, with both on a starting guess that a learned potential had relaxed and DFT hadn't."]}}